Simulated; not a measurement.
{"property": "XPS core-level shifts at a defect", "host": "hexagonal La₂O₃", "formula": "La2O3", "space_group": "P-3m1", "defect": "Sb on a site of La", "symbol": "Sb_La(+2)", "charge": 2, "series": ["Core-level shifts of the host's atoms around a guest on a site of La in hexagonal La₂O₃"], "method": "Every value is calculated by DFT, and not measured, in the plane-wave PAW program VASP 6.6.1. The cell has 120 sites, on a lattice from r²SCAN in our DFT code, with one mean-value k-point, a cutoff of 410 eV and the PAW files La, O and Sb_d_GW. The start is the lowest state of this charge in an earlier search of many sites, shapes and spins, in r²SCAN and HSE06. Its relaxation is in the meta-GGA r²SCAN, as a closed shell. That state's bonds, charges and core levels are used to choose at most three atoms, within 5.5 Å of the defect. On that structure, r²SCAN, the screened hybrid HSE06 and the GGA PBEsol give each one's binding energy as the difference of two total energies (ΔSCF), without and with a whole core hole. Its electron leaves the cell, the valence electrons relax, and the atoms and the other core electrons are held. The hole has no spin, and there is no spin–orbit coupling. Such an energy holds a constant of the PAW file, so only its shift is given, from a reference in the same supercell. Our own code aligns each cell with the perfect one by its far atoms' core levels, and takes out the potential of a charged defect's images, as Kumagai and Oba's point charges (Phys. Rev. B 89, 195205) in the crystal's calculated static permittivity. Bader charges are from critic2, with the smooth valence density summed in the whole density's basins, so they can differ from all-electron ones. The warm-ups start from neutral atoms' density, which in a charged cell draws a harmless warning from VASP's mixer (BRMIX).", "definitions": "A positive shift is to a higher binding energy. It's that between two peaks of one sample, with one Fermi level, in the limit of few defects. A defect that moves the Fermi level also moves all the peaks together, which isn't counted. A charged defect's own potential is counted, with no screening by free carriers or by a nearby defect of the other sign. The initial-state part is from the Kohn–Sham core level in the ground state, and the screening part is the rest, which is negative where the electrons screen the hole better than at the reference. The final state is the one that an SCF with a closed shell reached, and there are no satellites, widths or intensities. Few atoms lie beside a dilute defect, so a shift doesn't show that its peak could be seen. A small v is a vacancy.", "lab_check": "This method missed its lab check, whose mark was a mean miss of 25%. On 36 shifts of a host's atom with one or two known bonds changed, r²SCAN's mean miss was 0.63 eV, or 56% of the measured shifts' mean size (59% in HSE06 and 52% in PBEsol). Of the 34 that were measured at 0.3 eV or more, it gave 33 the right sign and 1 almost no shift, but it gave the smaller shift of Si–H in silicon the wrong sign. All are lines of O, C, Si, Ge or As, so no metal's line was checked, and none was measured at a lone defect in a bulk crystal. They are of the same bond at a surface, at an interface or in a film, where its strain, screening and charge differ. Our shift was too large in 13 of the 14 where our defect was charged (mostly O–H), and too small in 15 of the 22 where it was neutral. On 6 shifts between two forms of a guest, mostly in heavily doped or implanted samples, r²SCAN's mean miss was 2.55 eV (89%), with every sign right. Most of that miss is from two shifts in SiO₂ between forms of opposite charge, which it made about 2.5 times too large.", "known_error": "In our tests in r²SCAN, a cell about twice as large moved 35 shifts at 16 charged defects by a mean 0.02 eV (1.5% of their mean size) and at most 0.08, and 12 shifts at 6 neutral ones by a mean 0.04 eV (6%) and at most 0.15, at a deep defect in silicon. A cutoff of 600 eV with harder PAW files for the light elements moved 20 shifts by a mean 0.01 eV (0.7%). Like atoms' core levels in the perfect cells differ by up to 0.04 eV, and mostly by under 0.01, so a shift of under 0.1 eV means little. Searching 47 defects again, with three times the random moves, found a state that was over 0.1 eV lower at 5 of their 154 stable charges (3%), all in oxides.", "notes": ["Sb's own line isn't given, as this defect is the reference for Sb's other forms in this crystal."], "lines": [{"line": "O 1s", "atom": "O7", "which": "the O whose bonds the defect changes most, or one of several such, which is on or near a site of its own, 2.1 Å from the nearest part of the defect", "neighbours_in_r²SCAN": "1 Sb at 2.07 Å and 4 La at 2.63 to 2.92 Å", "Bader_charge_in_r²SCAN_e": -1.37, "against": "the line of O on the same kind of site in the perfect crystal", "shift_eV": {"r²SCAN": 1.03, "HSE06": 1.05, "PBEsol": 0.93}, "shift_from_the_mean_line_of_all_its_sites_eV": {"r²SCAN": 0.77, "HSE06": 0.79, "PBEsol": 0.68}, "agreement_between_methods": "The three methods agree on the sign. They span 0.12 eV, or 12% of their mean size.", "parts_in_r²SCAN_eV": {"initial_state": 0.87, "screening": 0.16}, "alignment_and_images_included_in_r²SCAN_eV": 0.12, "reference_sites_in_r²SCAN": [{"is_this_atom's": true, "share": 0.33, "neighbours": "6 La at 2.73 Å", "Bader_charge_e": -1.44, "shift_from_the_mean_eV": -0.26}, {"share": 0.67, "neighbours": "4 La at 2.37 to 2.45 Å", "Bader_charge_e": -1.36, "shift_from_the_mean_eV": 0.13}]}], "structure_in_r²SCAN": {"shape": "One O lies between the sites, with 4 La at 2.29 to 2.54 Å and 3 O at 2.83 to 2.86 Å. One Sb lies on a 7-fold site of La, with 6 O at 2.02 to 2.07 Å. A 4-fold site of O is empty, 1.10 Å from the O and 2.65 Å from the Sb. Those two atoms are 3.76 Å apart. The empty site of O is of kind 2 of 2, which has 4 La at 2.37 to 2.45 Å in the perfect crystal.", "largest_force_eV_per_Å": 0.03, "triplet_above_the_closed_shell_at_this_structure_and_k_point_eV": 3.79, "nearest_and_most_shifted_atoms": {"columns": "atom, x, y and z (Å from the defect's middle), Bader charge (e), and initial-state shift (eV; La 3d and O 1s) from its own site in the perfect crystal, or for one of the defect's own atoms from its reference", "rows": ["O1 0.000 0.004 -1.619 -1.34 -0.12", "Sb2 0.001 0.008 2.137 +2.91 –", "O3 0.001 -1.748 1.136 -1.34 +0.71", "O4 1.514 0.875 1.116 -1.34 +0.73", "O5 -1.514 0.874 1.116 -1.34 +0.72", "O6 -1.494 -0.842 3.291 -1.37 +0.87", "O7 1.498 -0.841 3.290 -1.37 +0.87", "O8 0.000 1.744 3.268 -1.37 +0.85", "La9 -0.001 -2.265 -1.286 +2.10 +0.20", "La10 -1.992 1.118 -1.297 +2.10 +0.21", "La11 1.990 1.121 -1.298 +2.10 +0.21", "La12 0.001 0.117 -4.159 +2.10 +0.10", "O13 0.003 2.582 -2.785 -1.41 +0.03", "O14 2.290 -1.291 -2.733 -1.41 +0.02", "O15 -2.292 -1.291 -2.732 -1.41 +0.03", "La16 0.000 -2.193 4.984 +2.10 -0.02", "La17 1.947 3.315 1.895 +2.10 +0.44", "La18 -1.945 3.315 1.894 +2.10 +0.44"]}, "primitive_cell_Å": ["3.9352 0.0000 0.0000", "-1.9676 3.4080 0.0000", "0.0000 0.0000 6.1270"], "supercell_matrix": [[2, 4, 0], [2, -2, 0], [-1, -2, -2]], "nearest_image_Å": 13.6}, "run_times": ["r²SCAN relaxation in VASP, with core levels and a triplet's single point (120 atoms): 5,158 s on 16 vCPUs (AMD EPYC).", "r²SCAN relaxation of the perfect cell in VASP, with core levels (120 atoms): 1,021 s on 16 vCPUs (AMD EPYC).", "r²SCAN single point in VASP, and its Bader charges in critic2 (120 atoms): 481 s on 16 vCPUs (AMD EPYC).", "r²SCAN single point in VASP, for Bader charges, with no result: 3,047 s on 16 vCPUs (AMD EPYC).", "r²SCAN single point in VASP, and its Bader charges in critic2 (120 atoms): 334 s on 32 vCPUs (AMD EPYC).", "r²SCAN single points without a core hole and with each, in VASP, from a semilocal warm-up, 2 runs (120 atoms): 2,306 to 2,594 s each on 16 vCPUs (AMD EPYC).", "HSE06 single point without a core hole, in VASP, from a semilocal warm-up, 2 runs (120 atoms): 1,659 to 2,442 s each on 16 vCPUs (AMD EPYC, Intel Xeon).", "HSE06 single point with a core hole, in VASP, from a semilocal warm-up, 3 runs (120 atoms): 1,027 to 2,114 s each on 16 vCPUs (AMD EPYC, Intel Xeon).", "PBEsol single points without a core hole and with each, in VASP, from a semilocal warm-up, 2 runs (120 atoms): 513 to 1,007 s each on 16 vCPUs (AMD EPYC).", "PBEsol single point without a core hole, in VASP, from a semilocal warm-up (120 atoms): 292 s on 16 vCPUs (AMD EPYC)."]}